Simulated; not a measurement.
{"formula": "Fr3RuH7", "space_group": "Fmm2", "property": "spin–orbit splittings at the band edges", "method": {"name": "r²SCAN with spin–orbit coupling", "program": "dft", "known_error": "In our tests on 11 semiconductors with no atom heavier than tellurium, r²SCAN's split-off energies were typically 5% under the measured ones (in Carrier and Wei, arXiv:cond-mat/0403409), while its gaps are usually too narrow, and its spin splittings have had only one test against measurement (Sakano et al., arXiv:1205.3005)."}, "notes": ["The bands, and so the gap, were made self-consistent with spin–orbit coupling, with no atom moved.", "The remaining notes are on the crystal's structure and ground state.", "Nearly all the compounds of Fr from which the hull is built are copies of like elements' compounds, so a missing competing phase is likelier than usual.", "The gap in r²SCAN is typically 20 to 30% too narrow, by our tests."], "values": {"r²SCAN_gap_without_the_coupling_eV": 2.42, "r²SCAN_gap_with_the_coupling_eV": 2.42, "valence_top_at": "Γ", "conduction_bottom_at": "Γ", "valence_spin_splitting_meV": 1, "valence_spin_splitting_coefficient_α_eV_Å": "under 0.05", "conduction_spin_splitting_meV": 0, "conduction_spin_splitting_coefficient_α_eV_Å": "under 0.05"}, "structure": {"cell": {"a": 9.211, "b": 9.941, "c": 9.071}, "sites": [["Fr", "4a", 0, 0, 0], ["Fr", "8b", 0.25, 0.25, 0.2421], ["Ru", "4a", 0, 0, 0.4877], ["H", "4a", 0, 0, 0.6728], ["H", "8c", 0, 0.1744, 0.4882], ["H", "8d", 0.1012, 0, 0.3385], ["H", "8d", 0.1741, 0, 0.5382]], "relaxed_in": "r²SCAN", "starting_structure": "a guess, made by putting other elements into another crystal's structure, with its cell estimated from like compounds, by learned potentials and a fit to DFT's volumes"}, "ground_state": {"method": "r²SCAN", "program": "dft", "energy_above_hull_meV_per_atom": 0, "magnetic_order": "none"}, "notes_on_the_results": {"notes": ["Without the coupling, neither edge is a threefold level that lies clear of the other bands, so no split-off energy is given.", "Spins at the valence edge: the band's two branches lie 1.4 meV apart. The edge lies 0.028 Å⁻¹ from Γ, where time reversal makes them meet, and under 1 meV higher than the band there. Near Γ they have no splitting that is linear in k, or one with a coefficient under 0.05 eV Å. The fit gives about 0.024, which is too small to be resolved here.", "Spins at the conduction edge: the band's two branches lie within 1 meV of each other. Near Γ they have no splitting that is linear in k, or one with a coefficient under 0.05 eV Å. The fit gives about 0.009, which is too small to be resolved here."]}, "run_times": {"this_property": ["r²SCAN+SOC single point with band energies (11 atoms, 4×4×4 k-mesh, with a search for the band edges over many further k-points): 2.0 min on 16 vCPUs (Intel Xeon)."]}}